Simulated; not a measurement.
{"formula": "SrZrF6", "space_group": "Cmme", "property": "point defect", "of": {"defect": "interstitial Sr"}, "method": {"name": "r²SCAN supercell at one k-point, searched from several starting structures in PBEsol, corrected for its size, and set against HSE06's band edges", "program": "VASP 6.6.1, with our DFT code for the band edges and the permittivity, and pydefect 0.10.1 for the correction"}, "notes": ["Charges from +2 to 0 were calculated, in a supercell of 96 atoms whose images lie 10.7 Å apart. There, at one mean-value k-point, away from Γ, VASP relaxed seven defect structures with PBEsol, and then, with r²SCAN, the best at each charge that the defect held. A relaxation stops, often at its first step in the second functional, once it is predicted to gain under 4 meV more in the first or 8 meV in the second, and that gain is counted. One that runs out of steps may have up to 50 meV left. The size correction (after Kumagai and Oba) uses a static permittivity of 8.4 to 14.4 by axis.", "Only its likeliest places were calculated, so a lower one may have been missed. Only the nearest neighbours are listed, so longer bonds may be left out. HSE06 often makes so wide a gap too narrow, by a few tenths of an eV or, in the widest, by over 2 eV, so levels may lie further from one edge or both than is given, and one just inside the true gap may be missed. The edges' error also passes into the formation energies of charged states, and of those with a shallow or localised carrier.", "The remaining notes are on the crystal's structure and ground state.", "The gap of a halide in r²SCAN is typically 25 to 35% too narrow, by our tests."], "caution": "Some of these results are doubtful; see the notes after them.", "values": {"host_band_gap_eV": 8.72, "stable_charges": [2, 1, 0], "further_charges_may_be_stable": true, "transition_levels": [{"charges": "+2/+1", "above_valence_band_eV": 6.9, "below_conduction_band_eV": 1.82}, {"charges": "+1/0", "above_valence_band_eV": 7.81, "below_conduction_band_eV": 0.91}], "formation_energy_with_fermi_level_at_valence_band_top_eV": {"+2": -9.09, "+1": -2.19, "0": 5.62}, "formation_energy_with_fermi_level_in_mid_gap_eV": -0.37, "growth_for_these_energies": {"favours_the_defect": "most", "chemical_potentials_from_elements_at_0_K_eV": {"Sr": -2.71}, "in_equilibrium_with": ["elemental Zr", "solid Sr₅Zr₃F₂₂ from the Materials Project"]}, "opposite_growth": {"chemical_potentials_from_elements_at_0_K_eV": {"Sr": -10.91}, "in_equilibrium_with": ["F₂ gas at 1000 K and 1 bar", "solid ZrF₄ from the Materials Project"], "adds_to_formation_energy_eV": 8.2}, "unpaired_electrons": {"+2": 0, "+1": 1, "0": 0}, "capture_of_a_carrier": {"charge_before": 1, "captures": "hole", "zero_phonon_line_eV": 6.9, "relaxation_energy_eV": 1.8, "mean_phonon_energy_meV": 48, "huang_rhys_factor": null, "classical_barrier_to_nonradiative_capture_eV": 3.6, "emission_peak_if_radiative_eV": 5.09, "emission_width_at_300_K_eV": 0.81}}, "structure": {"cell": {"a": 7.55, "b": 10.946, "c": 5.332}, "sites": [["Sr", "4g", 0, 0.25, 0.4531], ["Zr", "4a", 0.25, 0, 0], ["F", "8m", 0, 0.0764, 0.1543], ["F", "16o", 0.1888, 0.1281, 0.7385]], "relaxed_in": "r²SCAN", "starting_structure": "a calculated one from the Materials Project"}, "ground_state": {"method": "r²SCAN", "program": "our DFT code", "energy_above_hull_meV_per_atom": 0, "magnetic_order": "none"}, "notes_on_the_results": {"notes": ["Aligned by the mean electrostatic potential, HSE06's valence-band top lies 1.05 eV below r²SCAN's, and its conduction-band bottom 0.50 eV above r²SCAN's, whose gap is 7.17 eV with the supercell's settings. Unless it is said below, a deep level stays put while those edges move, so its depth changes by that edge's shift.", "At a charge of +2, it has 7 F at 2.34 to 2.84 Å. At a charge of +1, with one unpaired electron and 87% of the atoms' spin on one Zr, it has 8 F at 2.29 to 2.63 Å. At a charge of 0, it has 8 F at 2.36 to 2.60 Å and 2 Zr at 2.82 Å.", "From its element at 0 K, whatever else that would form, it costs 2.71 eV less.", "At a charge of +1 the defect can capture a hole from the valence-band top, which frees 6.90 eV. The atoms then move, by 11.7 amu^½ Å in mass-weighted distance, and give 1.80 eV to phonons, so the emission peaks at 5.09 eV. Of that relaxation, 0.47 eV is the correction for the cell's size, mostly for the ions' polarisation beyond it. The motion and its forces are only those within the cell. By the forces that set off that motion, the phonons' mean energy is 48 meV, and so the Huang–Rhys factor is 38. That makes the band 0.69 eV wide at half its height in the cold, and 0.81 eV at 300 K. The two states' parabolas cross 3.6 eV up, which is the classical barrier to capture without light. Any error in HSE06's gap passes into these energies. Stiff modes rule the phonons' mean energy, and far softer ones the atoms' motion, so that Huang–Rhys factor can't be trusted. The hole is taken from its band's edge, though by this method it first traps itself in this crystal, by 1.87 eV, which would lower the zero-phonon line by as much. In our tests in GaN, this method's emission peaks were 0.15 to 0.9 eV too low.", "No run was made at a negative charge, since the search stops where PBEsol shows no level of the defect's own for more electrons, so such a state isn't ruled out.", "F₂ is taken as no richer than at 1000 K and 1 bar, and all else is at 0 K. With the Fermi level less than 4.54 eV above the valence-band top its energy is below zero, so it would form until it had pushed the Fermi level back."], "on_the_method": {"known_error": "This sort of defect wasn't checked systematically, but donors' levels deeper than 0.1 eV were 0.4 eV from measured ones on average, and anion vacancies' 0.6 eV; formation energies were 0.5 eV off for Schottky and Frenkel pairs, nearly all in halides, and a like calculation of neutral oxygen vacancies was 0.8 eV off."}}, "run_times": {"this_property": ["Our DFT code, r²SCAN single point (16 atoms, 54 k-points): 13 s on 4 vCPUs (Intel Xeon).", "Our DFT code, HSE06 single point with band energies (16 atoms, 36 k-points, bands at 1 k-point): 53 s on 16 vCPUs (Intel Xeon).", "Our DFT code, r²SCAN single point with band energies (16 atoms, 90 k-points, bands at 4 k-points): 15 s on 4 vCPUs (Intel Xeon).", "Our DFT code, r²SCAN DFPT Γ-point phonons, permittivity and Born charges with their ground state (16 atoms, 54 k-points, further k-points of its own for the field's response): 24 s on 16 vCPUs (AMD EPYC).", "pydefect, finite-size charge corrections, 9 runs: 2 to 3 s each on 4 vCPUs, summing to 24 s.", "Its runs, timed or not, include those on the perfect crystal, and any on an element, but not those behind its hull of competing phases."]}}